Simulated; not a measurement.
{"formula": "C12H14N4NiO6", "space_group": "P-1", "property": "relaxed structure and formation energy", "method": {"name": "r²SCAN+rVV10", "program": "dft", "known_error": "On molecular and organic crystals with hydrogen in our tests, none with a Hubbard U, it put 14 formation energies 0.1 eV per atom below their measured enthalpies, and made volumes 5% too small, on average. Its competing phases and elements may have used any of our builds. Put on one zero, their energies agreed within 0.13 meV per atom in nine of ten, but about one magnetic run in fifty ended in another state."}, "notes": ["The hull is built from a list of measured and predicted phases of these elements, in the same method. Most of those were relaxed by a learned potential and then loosely by DFT, which in a few left the potential's cell as it was.", "In our tests the cohesive energies of 22 transition metals missed by 0.4 eV per atom on average, and a compound carries its elements' errors in proportion.", "The formation energy leaves out zero-point energy, which matters with so much hydrogen.", "The cohesive energy is relative to free atoms, and not to free molecules.", "An organic compound can lie far above the hull and still keep, since its bonds change only over high barriers.", "The groups are judged by their atoms' distances, and leave out bonds to metals.", "A label such as C1 counts that element's sites, in the structure's order.", "The formation energy is relative to ferromagnetic fcc Ni, graphite, O₂ molecules, N₂ molecules and H₂ molecules.", "Our list of phases has no other structure of this formula, so none was compared.", "Without a U, the gap in r²SCAN+rVV10 of a compound with moments on an open d shell can be several times too narrow.", "r²SCAN+rVV10 can choose the wrong magnetic order, or give one to a crystal that really has none."], "caution": "Some of these results are doubtful; see the notes after them.", "values": {"formation_energy_eV_per_atom": -0.419, "energy_above_hull_meV_per_atom": 168, "cohesive_energy_eV_per_atom": 4.92, "band_gap_eV": 1.86, "gap_is_direct": false, "least_direct_gap_eV": 1.92, "density_g_per_cm3": 1.82, "volume_Å3_per_atom": 9.09, "magnetic_order": "ferromagnetic", "kind_of_order_is_decided_in_this_method": false, "net_moment_μB_per_formula_unit": 2.0, "covalent_groups_of_non_metals_per_formula_unit": {"C6H5N2O2": 2, "H2O": 2}, "dimensions_of_bonding": 0, "is_polar": false, "nearest_neighbours_Å": {"O–H": 0.98, "C–H": 1.08, "C–O": 1.24, "C–N": 1.33, "Ni–N": 2.02}, "neighbours": {"Ni": "2 N at 2.02 Å and 4 O at 2.06 Å [NiN₂O₄ octahedron, angles 81 to 99°]", "C1 and C5": "1 N at 1.34 Å and 2 C at 1.39 to 1.50 Å", "C2 and C4": "1 H at 1.08 Å, 1 N at 1.33 Å and 1 C at 1.39 to 1.40 Å (N–C–C 121 to 122°)", "C3": "2 O at 1.24 and 1.27 Å (126° apart) and 1 C at 1.50 Å", "C6": "3 H at 1.09 Å and 1 C at 1.49 Å", "O1": "1 C at 1.27 Å and 1 Ni at 2.06 Å (C–O–Ni 114°)", "O2": "1 C at 1.24 Å", "O3": "2 H at 0.98 and 0.99 Å (114° apart) and 1 Ni at 2.06 Å", "N1": "2 C at 1.33 and 1.34 Å (118° apart) and 1 Ni at 2.02 Å", "N2": "2 C at 1.33 and 1.34 Å (117° apart)", "H1, H2, H3, H5 and H6": "1 C at 1.08 to 1.09 Å", "H4": "1 O at 0.99 Å, facing 1 O at 1.66 Å (O–H···O 160°)", "H7": "1 O at 0.98 Å, facing 1 O at 1.76 Å (O–H···O 157°)"}, "lowest_mixture_of_other_formulas": [{"formula": "NH4CH2O2N", "space_group": "Ibam", "share_of_atoms": 0.446, "formation_energy_eV_per_atom": -0.731, "structure_is_from": "the Materials Project"}, {"formula": "C", "share_of_atoms": 0.27}, {"formula": "(NH4)2CO3·H2O", "space_group": "Pnma", "share_of_atoms": 0.23, "formation_energy_eV_per_atom": -0.855, "structure_is_from": "OQMD"}, {"formula": "NiO", "space_group": "Fm-3m", "share_of_atoms": 0.054, "formation_energy_eV_per_atom": -1.214, "structure_is_from": "the Materials Project"}], "energy_above_that_mixture_meV_per_atom": 168}, "measured": ["The calculation began from the structure of COD 2211819 (Shang et al., Acta Crystallographica E, 2007, doi:10.1107/S1600536806053116).", "Measured: volume 9.86 Å³/atom (298 K, diffraction)."], "structure": {"cell": {"a": 5.043, "b": 6.29, "c": 11.991, "alpha": 105.03, "beta": 90.41, "gamma": 112.72}, "sites": [["Ni", "1a", 0, 0, 0], ["C", "2i", 0.0083, 0.1121, 0.786], ["C", "2i", 0.0504, 0.1119, 0.6718], ["C", "2i", 0.1485, 0.7532, 0.1408], ["C", "2i", 0.2203, 0.8446, 0.771], ["C", "2i", 0.2596, 0.8441, 0.6556], ["C", "2i", 0.393, 0.6897, 0.5836], ["O", "2i", 0.1744, 0.776, 0.0384], ["O", "2i", 0.2473, 0.6366, 0.1849], ["O", "2i", 0.3859, 0.2869, 0.0709], ["N", "2i", 0.0968, 0.9781, 0.835], ["N", "2i", 0.1748, 0.9791, 0.6066], ["H", "2i", 0.0252, 0.7827, 0.3685], ["H", "2i", 0.2936, 0.7394, 0.8121], ["H", "2i", 0.2248, 0.5255, 0.5269], ["H", "2i", 0.3634, 0.44, 0.104], ["H", "2i", 0.5335, 0.784, 0.5277], ["H", "2i", 0.4854, 0.365, 0.3621], ["H", "2i", 0.5528, 0.3036, 0.027]], "relaxed_in": "r²SCAN+rVV10", "before_relaxation": {"source": "a measured one from the Crystallography Open Database", "space_group": "P-1", "cell": {"a": 5.146, "b": 6.422, "c": 12.142, "alpha": 104.38, "beta": 90.6, "gamma": 109.44}, "sites": [["Ni", "1a", 0, 0, 0], ["C", "2i", 0.0023, 0.1089, 0.7863], ["C", "2i", 0.0463, 0.1137, 0.6747], ["C", "2i", 0.155, 0.7557, 0.14], ["C", "2i", 0.2168, 0.8439, 0.7693], ["C", "2i", 0.2561, 0.8486, 0.6565], ["C", "2i", 0.3917, 0.6949, 0.5843], ["O", "2i", 0.183, 0.7844, 0.0403], ["O", "2i", 0.247, 0.6359, 0.1825], ["O", "2i", 0.3639, 0.2732, 0.0617], ["N", "2i", 0.0909, 0.9738, 0.8336], ["N", "2i", 0.1732, 0.9841, 0.6095], ["H", "2i", 0.0143, 0.7896, 0.3561], ["H", "2i", 0.2795, 0.7483, 0.8002], ["H", "2i", 0.2836, 0.5378, 0.5781], ["H", "2i", 0.343, 0.389, 0.088], ["H", "2i", 0.4033, 0.7199, 0.5095], ["H", "2i", 0.4255, 0.2707, 0.3807], ["H", "2i", 0.494, 0.287, 0.028]]}}, "notes_on_the_results": {"notes": ["DFT reaches this structure both by itself and after a learned potential has taken the relaxation's first steps. No distortion of lower symmetry was looked for, except any that an order of spins or orbitals brings, so the crystal may be unstable against one.", "Another state ties with parallel spins, which are shown by convention.", "The lowest orders that were compared lie within 1 meV per magnetic atom of each other, so in this method the crystal would order only below about 10 K, if at all, unless other pairs of spins couple more strongly.", "Its volume ends 8% smaller than in the measured structure from which it began. The calculation leaves out thermal and zero-point expansion.", "The strongest bonds, judged by their lengths, form separate NiC₁₂O₆N₄H₁₄ groups, and the shortest contact between those is O–H at 1.66 Å. Between atoms other than H it is O–O at 2.61 Å.", "The magnetic order is undecided, since the lowest states are too close to rank with confidence.", "The band gap is indirect, from a point near k = (−0.13, 0.05, 0.17) to the zone-boundary point k = (0.5, −0.5, 0). Both edges of the gap belong to the majority spin. The least direct gap within one spin lies at the zone-boundary point k = (0.5, −0.5, 0). Here k is in the reciprocal axes of the conventional cell."]}, "run_times": {"relaxation_and_ground_state": ["The learned potential PET-OMat, first guess at the structure, which DFT may not use (37 atoms): 22 s on 4 vCPUs (Intel Xeon).", "r²SCAN+rVV10 single point, 19 runs: from 4 s (37 atoms, 24 k-points, spin-polarised, light settings) to 32 s (37 atoms, 144 k-points, spin-polarised) on 16 vCPUs, summing to 3.2 min.", "r²SCAN+rVV10 relaxation, 7 runs (spin-polarised): from 11 s (37 atoms, 32 k-points, 2 steps) to 75 s (74 atoms, 72 k-points, 2 steps) on 16 vCPUs (AMD EPYC), summing to 3.5 min.", "r²SCAN+rVV10 single point with band energies, 3 runs (37 atoms, 144 k-points, spin-polarised): from 29 s (bands at 30 k-points) to 46 s (bands at 134 k-points) on 16 vCPUs (AMD EPYC), summing to 1.8 min.", "Together these used 2.3 vCPU-hours."]}}